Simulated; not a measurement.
{"formula": "K2ThI6", "space_group": "P-31m", "property": "orbital make-up of the electronic states", "method": {"name": "r²SCAN+rVV10, with Löwdin's projections of the states", "program": "our DFT code", "known_error": "In our tests on 61 crystals, our DFT code and VASP agreed within 0.05 eV on a centre and 1 point on a share nine times in ten, but another choice of orbitals often changes a share by 10 to 60% of itself, and typically moves a centre by 0.1 eV, or by 0.3 for an early metal's d and 0.7 for a metal's p."}, "notes": ["Our DFT code projects the states on free atoms' orbitals, made orthogonal by Löwdin's method, and our own script averages over energy, so counts and shares are approximate.", "A shell's centre is the mean energy of the middle 80% of its filled states, over all its element's atoms, and its marks are the means around their 10% and 90% points. Its count includes its share of the bonds, so a formally empty shell has one too.", "Energies are from the valence-band top, and states are counted down to −12 eV, or −17 for K 3p, Th 6d and I 5p. A shell may have gaps between its marks, so its centre is a mean and needn't be a level. Weight in a distant band can pull a mark far out, and the centre too.", "The shares of the highest filled and the lowest empty state are means over any states that are degenerate with them. Those within 0.3 eV can differ, since a flatter band nearby can outweigh that state.", "In reality the 5f states of Th are much changed by spin–orbit coupling and by correlation, which are left out, so their figures are only a rough guide.", "The rest of the states lies in shells that aren't named, such as most elements' outer s, or in no orbital, as between the atoms. Most metals' empty p shells aren't projected on, so their neighbours' counts and shares take in part of that weight.", "The d shell of Th is wide enough to take in part of the neighbours' states, so its weight in the filled states can be too high.", "The f shell of Th is empty in the free atom, so its count is mixed in from other states, and its weight in the filled states depends much on the projection.", "r²SCAN puts the empty f levels of Th too low, so their share of the lowest empty states can be too high.", "These states are calculated without spin–orbit coupling, which would split I 5p, Th 5f and Th 6d.", "The remaining notes are on the crystal's structure and ground state.", "The gap of a halide in r²SCAN+rVV10 is typically 25 to 35% too narrow, by our tests.", "With spin–orbit coupling a gap in r²SCAN+rVV10 is usually too narrow, so it needn't be nearer the real one than the gap without."], "values": {"filled_shells": {"K 3p": {"electrons_per_atom": 6.0, "centre_eV": -12.45, "lower_mark_eV": -12.5, "upper_mark_eV": -12.3}, "Th 6d": {"electrons_per_atom": 2.3, "centre_eV": null, "lower_mark_eV": null, "upper_mark_eV": -1.0}, "Th 5f": {"electrons_per_atom": 0.6, "centre_eV": -0.62, "lower_mark_eV": -2.3, "upper_mark_eV": -0.2}, "I 5p": {"electrons_per_atom": 5.4, "centre_eV": -0.96, "lower_mark_eV": -1.9, "upper_mark_eV": -0.2}}, "shares_within_0.3_eV_of_the_valence_band_top_percent": {"I 5p": 97, "Th 5f": 2, "the rest": 1}, "shares_within_0.3_eV_of_the_conduction_band_bottom_percent": {"Th 5f": 90, "I 5p": 4, "Th 6d": 2, "the rest": 3}, "shares_of_the_highest_filled_state_percent": {"I 5p": 92, "Th 5f": 8, "the rest": 1}, "shares_of_the_lowest_empty_state_percent": {"Th 5f": 95, "Th 6d": 1, "the rest": 4}}, "structure": {"cell": {"a": 8.413, "c": 7.035}, "sites": [["K", "2c", "1/3", "2/3", 0], ["Th", "1a", 0, 0, 0], ["I", "6k", 0.2974, 0, 0.2562]], "relaxed_in": "r²SCAN+rVV10", "starting_structure": "a calculated one, made by putting other elements into a structure from the Materials Project or the Crystallography Open Database and relaxing it with the learned potential PET-OMat"}, "ground_state": {"method": "r²SCAN+rVV10", "program": "our DFT code", "energy_above_hull_meV_per_atom": 38, "magnetic_order": "none"}, "notes_on_the_results": {"notes": ["Part of Th 6d lies far down, among the s bands, which pull its lower mark down to −10.2 eV, and can pull its centre too, which comes out at −2.40 eV, so neither is given as a value.", "The highest energy at which K 3p holds most of the states is −12.39 eV, and the next band begins 0.90 eV above that.", "The remaining notes are on the crystal's structure and ground state.", "The crystal lies 38 meV per atom above another structure of this formula, one from Alexandria in space group P2_1/c."]}, "run_times": {"this_property": ["Our DFT code, r²SCAN+rVV10 single point with density of states (9 atoms, 4×4×4 k-mesh, 8×8×8 k-mesh for the density of states): 19 s on 16 vCPUs (Intel Xeon)."]}}